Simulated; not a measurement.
{"formula": "Ca2Pd3CuSi4", "space_group": "P-4m2", "property": "optical response and colour of a metal", "method": {"name": "r²SCAN", "program": "dft", "known_error": "In our tests on 21 metals, its reflectance near 633 nm missed the measured one by 4 percentage points in the median, but by 19 to 28 in copper, TiN and AuAl₂, and in an earlier test by 38 in VN."}, "notes": ["The spectrum is that of independent particles, without local fields or spin–orbit coupling. The free electrons' damping isn't calculated, but taken as 0.1 eV. The transitions between bands are smeared by 0.1 eV, and their lifetimes, which would smooth peaks and dips, are left out.", "A reflectance is a flat surface's at normal incidence, and the colour is that of its mirror reflection in daylight. They and ε are means over polarisations. The film is free-standing and has that mean ε, and the sunlight is AM1.5G. The sphere is far smaller than the wavelength, and a value for a range is a mean over photon energy.", "The lowest plasmon is taken as the first energy at which ε₁ rises through zero with an ε₂ under 2, or under 5 if that zero is sharp. The strongest peak of energy loss can lie far higher. Over 8 eV ε₁ often grazes zero, so the plasmon can be many eV wide, and another zero could have counted. Its energy hasn't been tested against measurement."], "values": {"unscreened_plasma_energy_of_free_electrons_eV": 5.48, "least_unscreened_plasma_energy_over_polarisations_eV": 4.41, "polarisation_of_plasmon_and_onset": "across c", "lowest_plasmon_eV": 15.09, "interband_onset_eV": null, "reflectance_percent": {"450 nm": 53, "550 nm": 66, "633 nm": 70, "650 nm": 70}, "permittivity_at_633_nm": {"ε1": -12, "ε2": 12}, "interband_ε2": {"0.5 eV": 69, "0.75 eV": 46, "1 eV": 30, "1.25 eV": 24, "1.5 eV": 16, "2 eV": 10, "3 eV": 4.2, "5 eV": 6.3}, "plasmonic_quality_−ε1/ε2_at_633_nm": 1.0, "colour_CIELAB": {"L*": 85, "a*": -1, "b*": 12, "C*": 12}, "sunlight_absorbed_by_an_opaque_piece_percent": 31, "daylight_through_a_10_nm_film_percent": 40, "width_of_hyperbolic_range_eV": 0.0, "absorption_of_a_small_sphere_in_water_um2_per_um3": {"400 to 700 nm": 36, "700 to 1350 nm": 4.4}, "mean_interband_ε2_from_800_to_2500_nm": 34}, "structure": {"cell": {"a": 4.14, "c": 10.016}, "sites": [["Ca", "2g", 0, 0.5, 0.2483], ["Pd", "1a", 0, 0, 0], ["Pd", "2g", 0, 0.5, 0.6292], ["Cu", "1b", 0.5, 0.5, 0], ["Si", "1c", 0.5, 0.5, 0.5], ["Si", "1d", 0, 0, 0.5], ["Si", "2g", 0, 0.5, 0.8736]], "relaxed_in": "r²SCAN", "starting_structure": "a calculated one from the Alexandria database"}, "ground_state": {"method": "r²SCAN", "program": "dft", "energy_above_hull_meV_per_atom": 62, "magnetic_order": "none"}, "notes_on_the_results": {"notes": ["The free electrons' plasma energy is 5.48 eV (5.9 across c and 4.4 along c). The plasmon is given for light polarised across c, where the crystal conducts best. That polarisation's ε₁ first rises through zero at 3.11 eV, but with an ε₂ of 5.5 that is too damped to count as a plasmon. The lowest zero that is sharp, or has little loss, is the plasmon at 15.09 eV. By axis, the lowest plasmons are: none under 8 eV (a zero at 3.11 eV is too damped) across c and 3.24 eV along c.", "Up to 8 eV, the mean ε₂ of the transitions between bands has a local peak of 7.0 at 4.6 eV. For light polarised across c, the ε₂ of the transitions between bands is already over 1 at 0.3 eV, the lowest energy that is looked at, so no onset is given. A clear window, in which it stays under 1 just above the plasmon, is looked for only where the plasmon lies under 5 eV.", "At 633 nm, depending on the polarisation, it reflects 69% across c and 72% along c, a contrast of 4 points by the unrounded values.", "Between 0.5 and 5 eV, a small sphere of it in water absorbs with its most prominent peak at 2.92 eV, where its cross-section for each volume is 68 μm² per μm³ and ε is −3.2 + 3.5i for the polarisation that absorbs most. The sphere's plasmon needs ε₁ near −3.5 and a small ε₂.", "From 4.71 eV to 6.39 eV, ε₁ is negative for one polarisation and positive for another, and that is the widest of several such stretches. But to count as hyperbolic it has to be larger in size than ε₂ in both, and no such range is 0.05 eV wide. Within that stretch it comes nearest at 6.08 eV, where ε is 0.56 + 5.8i across c and −1.5 + 5.8i along c."]}, "run_times": {"this_property": ["r²SCAN single point with independent-particle optics (10 atoms, 384 k-points, 192-point k-mesh for the optics, 135 bands, k·p interpolation between the k-points): 67 s on 4 vCPUs (AMD EPYC)."]}}